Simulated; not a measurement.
{"formula": "CeNdN2", "space_group": "R-3m", "property": "Bader charges", "method": {"name": "r²SCAN, with Bader's analysis of the density", "program": "our DFT code", "known_error": "In our tests on ten compounds of lanthanides with 4f in the core, our DFT code's charge on the lanthanide was 0.03 to 0.08 e higher than VASP's, and no other element's differed by more."}, "notes": ["A Bader charge is not an oxidation state: in a salt it's usually smaller, and in an alloy it also counts how the atoms share the space.", "Our own script averages the atoms' charges, and gives any maximum of the density on a bond between two like atoms of a non-metal or metalloid to those atoms.", "Electrons between the atoms, as in an electride, count as an atom's unless the density has a maximum there.", "The remaining notes are on the crystal's structure and ground state.", "Nd is calculated as trivalent, with its 4f electrons held in the core, so their moment and levels are left out. Its PAW file is pslibrary's, regenerated with an added f projector that was set by agreement with VASP.", "r²SCAN leaves the 4f electron of trivalent Ce at the Fermi level, which can make an insulator a metal. A partly filled 4f shell has several states in r²SCAN, and a calculation can end in one that is up to 0.1 eV per atom above the lowest.", "r²SCAN can give a metal moments that are too large, or that the real one lacks, and can choose the wrong order."], "caution": "The crystal's structure or ground state is in some doubt; see the notes after the results.", "values": {"mean_charges_e": {"Ce": 1.84, "Nd": 1.75, "N": -1.79}, "mean_basin_volumes_Å3": {"Ce": 17.8, "Nd": 18.0, "N": 15.4}}, "structure": {"cell": {"a": 3.609, "c": 17.702}, "sites": [["Ce", "3a", 0, 0, 0], ["Nd", "3b", 0, 0, 0.5], ["N", "6c", 0, 0, 0.2539]], "relaxed_in": "r²SCAN", "starting_structure": "a calculated one from the Materials Project"}, "ground_state": {"method": "r²SCAN", "program": "our DFT code", "energy_above_hull_meV_per_atom": 0, "magnetic_order_without_the_4f_moments_of_Nd": "antiferromagnetic", "kind_of_order_is_decided_in_this_method": false}, "notes_on_the_results": {"notes": ["The remaining notes are on the crystal's structure and ground state.", "The magnetic order is undecided, since the lowest states are too close to rank with confidence."]}, "run_times": {"this_property": ["Our DFT code, r²SCAN single point with Bader charges (8 atoms, 2,400 k-points, spin-polarised): 61 s on 16 vCPUs (Intel Xeon)."]}}